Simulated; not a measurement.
{"formula": "Nb4Ru5Zn", "space_group": "P4/mmm", "property": "electric field gradients and quadrupole couplings", "method": {"name": "r²SCAN", "program": "dft", "known_error": "In our tests on 74 crystals, none a known magnet or with a U, 83 quadrupole couplings lay typically 10% from the measured ones, but small ones can be far off, and in four salts with nearly degenerate d orbitals Fe's Mössbauer splittings were mostly 1.6 to 3 times too large."}, "notes": ["The gradients are for atoms at rest. Vzz is the tensor's principal value of largest size. A coupling is the size of eQVzz/h, for the isotope's tabulated quadrupole moment Q (Stone, IAEA, INDC(NDS)-0833, 2021). A site's number counts its element's sites in the structure's order.", "The gradients are those of the magnetic state, whose order, uneven filling of the orbitals or slight distortion can give a site a gradient or an asymmetry that the structure's symmetry forbids. Where it makes a site's atoms differ, the largest is given. An NQR line leaves out the hyperfine field of that order, which would split it.", "The remaining notes are on the crystal's structure and ground state.", "r²SCAN can give a metal moments that are too large, or that the real one lacks, and can choose the wrong order."], "caution": "Some of these results are doubtful; see the notes after them.", "values": {"sites": {"Nb1": {"Vzz_1e21_V_per_m2": 0.61, "asymmetry": 0.0, "Vzz_axis": "along c", "isotope": "93Nb", "quadrupole_coupling_size_MHz": 4.71, "highest_NQR_line_MHz": 0.786}, "Nb2": {"Vzz_1e21_V_per_m2": 2.65, "asymmetry": 0.0, "Vzz_axis": "along c (towards a neighbouring Zn)", "isotope": "93Nb", "quadrupole_coupling_size_MHz": 20.5, "highest_NQR_line_MHz": 3.42}, "Ru1": {"Vzz_1e21_V_per_m2": 0.01}, "Ru2": {"Vzz_1e21_V_per_m2": -2.5, "asymmetry": 0.0, "isotope": "101Ru", "quadrupole_coupling_size_MHz": 27.8, "highest_NQR_line_MHz": 8.33}, "Ru3": {"Vzz_1e21_V_per_m2": -6.13, "asymmetry": 0.0, "isotope": "101Ru", "quadrupole_coupling_size_MHz": 68.1, "highest_NQR_line_MHz": 20.4}, "Zn": {"Vzz_1e21_V_per_m2": -2.22, "asymmetry": 0.0, "isotope": "67Zn", "quadrupole_coupling_size_MHz": 6.54, "highest_NQR_line_MHz": 1.96}}}, "structure": {"cell": {"a": 3.159, "c": 15.371}, "sites": [["Nb", "2g", 0, 0, 0.1027], ["Nb", "2g", 0, 0, 0.3118], ["Ru", "1c", 0.5, 0.5, 0], ["Ru", "2h", 0.5, 0.5, 0.2047], ["Ru", "2h", 0.5, 0.5, 0.4027], ["Zn", "1b", 0, 0, 0.5]], "relaxed_in": "r²SCAN", "starting_structure": "a calculated one from the Alexandria database"}, "ground_state": {"method": "r²SCAN", "program": "dft", "energy_above_hull_meV_per_atom": 55, "magnetic_order": "ferromagnetic", "kind_of_order_is_decided_in_this_method": false}, "notes_on_the_results": {"notes": ["At Nb1, a coarser mesh of k-points changes the gradient by 16%.", "By Löwdin's projections, Nb1's d orbitals hold 4.13 electrons, and dxy + dx²−y² − (dxz + dyz)/2 − dz² is 0.00, with z along the axis of Vzz; Nb2's d orbitals hold 4.14 electrons, and dxy + dx²−y² − (dxz + dyz)/2 − dz² is +0.07, with z along the axis of Vzz. These counts move charge from anions to cations, so they compare only between sites with like neighbours, and to about 0.03 electron. A positive imbalance makes Vzz more positive, but uneven p orbitals, which aren't counted, often outweigh it.", "At Ru1, Ru2, Ru3 and Zn, a coarser mesh of k-points may change the gradient by up to a quarter, or by 0.04 × 10²¹ V/m² where it is small.", "At Ru1 the asymmetry comes out as 0.00, and 101Ru's coupling and highest NQR line as 0.122 and 0.037 MHz. Only Vzz is given as a value, and it shows only that the gradient is near zero, since in a metal so small a one may be mostly the k-mesh's noise.", "The remaining notes are on the crystal's structure and ground state.", "The magnetic order is undecided, since the lowest states are too close to rank with confidence.", "The ground state leaves out spin–orbit coupling, which is strong on Ru, and can change or remove the moments, and with them the order and any gap."]}, "run_times": {"this_property": ["r²SCAN single point with electric field gradients, 2 runs (10 atoms, spin-polarised): 32 s (1,176 k-points) and 67 s (2,592 k-points) on 16 vCPUs (AMD EPYC).", "r²SCAN single point (10 atoms, 576 k-points, spin-polarised): 86 s on 4 vCPUs (AMD EPYC).", "Together these used 32 vCPU-minutes."]}}